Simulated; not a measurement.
{"formula": "YAgSnSe3", "space_group": "Cmcm", "property": "relaxed structure and formation energy", "method": {"name": "r²SCAN", "program": "dft", "known_error": "On compounds other than oxides and halides in our tests, it missed measured formation enthalpies by 0.06 eV per atom and volumes by 1.6% on average. Its competing phases and elements may have used any of our builds. Put on one zero, their energies agreed within 0.13 meV per atom in nine of ten, but about one magnetic run in fifty ended in another state."}, "notes": ["A learned potential took the relaxation's first steps, and DFT finished it. No distortion of lower symmetry was looked for, except any that an order of spins or orbitals brings, so the crystal may be unstable against one.", "The values with spin–orbit coupling rest on a further run, with no atom moved. All the others leave it out.", "The hull is built from a list of measured and predicted phases of these elements, in the same method. Most of those were relaxed by a learned potential and then loosely by DFT, which in a few left the potential's cell as it was.", "In our tests the cohesive energies of 22 transition metals missed by 0.4 eV per atom on average, and a compound carries its elements' errors in proportion.", "A label such as Se1 counts that element's sites, in the structure's order.", "Our list of phases has no other structure of this formula, so none was compared.", "r²SCAN puts Cu's and Ag's filled d levels too high, so such a compound's gap is typically 0.6 to 1.1 eV too narrow, and can close."], "values": {"formation_energy_eV_per_atom": -1.017, "energy_above_hull_meV_per_atom": 91, "cohesive_energy_eV_per_atom": 3.99, "band_gap_eV": 1.13, "gap_is_direct": false, "least_direct_gap_eV": 1.78, "density_g_per_cm3": 6.13, "volume_Å3_per_atom": 24.93, "magnetic_order": "none", "formation_energy_with_spin_orbit_eV_per_atom": -1.011, "band_gap_with_spin_orbit_eV": 1.09, "least_direct_gap_with_spin_orbit_eV": 1.74, "dimensions_of_bonding": 3, "is_polar": false, "nearest_neighbours_Å": {"Ag–Se": 2.59, "Y–Se": 2.89, "Sn–Se": 2.99}, "neighbours": {"Ag": "4 Se (2 at 2.59 and 2 at 2.67 Å), 4 Y at 3.41 Å and 2 Sn at 3.55 Å [AgSe₄ tetrahedron, angles 101 to 112°]", "Y": "6 Se (4 at 2.89 and 2 at 2.98 Å) and 4 Ag at 3.41 Å [YSe₆ octahedron, angles 84 to 96°]", "Sn": "6 Se (2 at 2.99 and 4 at 3.22 Å) and 2 Ag at 3.55 Å [SnSe₆ trigonal prism; 2 more Se at 3.63 Å]", "Se1": "2 Ag at 2.67 Å (101° apart), 2 Y at 2.98 Å and 2 Sn at 2.99 Å", "Se2": "1 Ag at 2.59 Å, 2 Y at 2.89 Å and 2 Sn at 3.22 Å"}, "lowest_mixture_of_other_formulas": [{"formula": "YAgSe2", "space_group": "P-42_1m", "share_of_atoms": 0.667, "formation_energy_eV_per_atom": -1.434, "structure_is_by_analogy": true}, {"formula": "SnSe", "space_group": "Pnma", "share_of_atoms": 0.333, "formation_energy_eV_per_atom": -0.455, "structure_is_from": "the Materials Project"}], "energy_above_that_mixture_meV_per_atom": 91}, "structure": {"cell": {"a": 4.114, "b": 13.544, "c": 10.736}, "sites": [["Ag", "4c", 0, 0.4705, 0.25], ["Y", "4a", 0, 0, 0], ["Sn", "4c", 0, 0.7569, 0.25], ["Se", "4c", 0, 0.0962, 0.25], ["Se", "8f", 0, 0.3569, 0.0562]], "relaxed_in": "r²SCAN", "before_relaxation": {"source": "a calculated one from the Open Quantum Materials Database", "space_group": "Cmcm", "cell": {"a": 4.095, "b": 13.673, "c": 10.64}, "sites": [["Ag", "4c", 0, 0.4694, 0.25], ["Y", "4a", 0, 0, 0], ["Sn", "4c", 0, 0.7601, 0.25], ["Se", "4c", 0, 0.0956, 0.25], ["Se", "8f", 0, 0.3545, 0.0535]]}}, "notes_on_the_results": {"notes": ["Through its 4 Se, Ag shares edges with 4 Y and 3 Sn, and corners with 2 Ag (Ag–Se–Ag 101°) and 2 Sn. Through its 6 Se, Y shares edges with 4 Ag, 2 Y and 2 Sn, and corners with 2 Y (Y–Se–Y 128°) and 8 Sn. Through its 6 Se, Sn shares faces with 2 Sn, edges with 3 Ag and 2 Y, and corners with 2 Ag and 8 Y.", "The formation energy is relative to fcc Ag, hcp Y (ferromagnetic in r²SCAN, unlike the real metal; the moments lower that metal by about 40 meV per Y atom), grey Sn and trigonal Se.", "No moments survive from a start with parallel spins.", "The band gap is indirect, from Γ to the zone-boundary point k = (0.5, 0.5, 0). The least direct gap lies at the zone-boundary point k = (0.5, 0.5, 0). Here k is in the reciprocal axes of the conventional cell."]}, "run_times": {"relaxation_and_ground_state": ["The learned potential PET-MAD, first guess at the structure, which DFT may not use (12 atoms): 9 s on 4 vCPUs (Intel Xeon).", "r²SCAN single point, 2 runs (12 atoms): 6 s (24 k-points) and 19 s (48 k-points, spin-polarised) on 4 vCPUs (AMD EPYC).", "r²SCAN relaxation (12 atoms, 48 k-points, 7 steps): 26 s on 4 vCPUs (AMD EPYC).", "r²SCAN relaxation (12 atoms, 144 k-points, 2 steps): 7 s on 16 vCPUs (AMD EPYC).", "r²SCAN single point with band energies, 2 runs (12 atoms, 48 k-points): 14 s (bands at 26 k-points) and 22 s (bands at 52 k-points) on 4 vCPUs (AMD EPYC).", "r²SCAN+SOC single point with band energies (12 atoms, 24 k-points, bands at 11 k-points): 13 s on 16 vCPUs (AMD EPYC).", "Together these used 12 vCPU-minutes."]}}